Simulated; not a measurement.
{"formula": "SmDy3S6", "space_group": "P2_1/m", "property": "band gap", "method": {"name": "HSE06, without phonons or spin–orbit coupling", "program": "our DFT code", "known_error": "In our tests on six semiconductors with 4f electrons in the core, HSE06's gap was narrower than the measured one, mostly an edge of absorption, by 0.35 eV on average and by up to 0.6."}, "notes": ["Real 4f levels can lie within the gap, and absorb light below it.", "The remaining notes are on the crystal's structure and ground state.", "Sm and Dy are calculated as trivalent, with their 4f electrons held in the core, so those moments and levels are left out. Their PAW files are pslibrary's, regenerated with an added f projector that was set by agreement with VASP.", "Sm's empty 4f level may really lie below the conduction band, and narrow the gap."], "values": {"band_gap_eV": 1.84, "gap_type": "direct", "valence_top_at": "Γ", "conduction_bottom_at": "Γ", "least_direct_gap_eV": 1.84}, "structure": {"cell": {"a": 11.036, "b": 3.964, "c": 11.311, "beta": 108.71}, "sites": [["Sm", "2e", 0.0468, 0.25, 0.1926], ["Dy", "2e", 0.1613, 0.25, 0.5852], ["Dy", "2e", 0.4368, 0.25, 0.3319], ["Dy", "2e", 0.6814, 0.25, 0.0029], ["S", "2e", 0.1145, 0.25, 0.9628], ["S", "2e", 0.3966, 0.25, 0.561], ["S", "2e", 0.4776, 0.25, 0.1121], ["S", "2e", 0.7402, 0.25, 0.7744], ["S", "2e", 0.8061, 0.25, 0.2511], ["S", "2e", 0.9181, 0.25, 0.5963]], "relaxed_in": "r²SCAN", "starting_structure": "a calculated one from the Alexandria database"}, "ground_state": {"method": "r²SCAN", "program": "our DFT code", "energy_above_hull_meV_per_atom": 0, "band_gap_eV": 1.36, "magnetic_order_without_4f_moments": "none"}, "run_times": {"this_property": ["Our DFT code, HSE06 single point with band energies (20 atoms, 36 k-points, bands at 3 k-points): 5.4 min on 32 vCPUs (Intel Xeon)."]}}